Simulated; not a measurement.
{"formula": "Hf3MnRu2", "space_group": "P4/mmm", "property": "plasma frequency and Fermi velocity", "method": {"name": "r²SCAN", "program": "The DFT code and BoltzTraP2 26.3.1", "known_error": "In our tests on 28 metals, its plasma frequencies missed the measured ones by 13% in the median and were mostly too high, most of all in the magnets Fe and FeSn, at 1.7 and 2.6 times the measured."}, "notes": ["BoltzTraP2 interpolated the bands from 1740 irreducible k-points. The sums over the Fermi surface are at 300 K, without spin–orbit coupling. The plasma frequency is Drude's, unscreened. All electrons are taken to have one mean free path λ, which isn't calculated. Correlations that make electrons heavier are left out.", "These are the figures of the magnetic order that is given, and can change much with that order.", "The remaining notes are on the crystal's structure and ground state.", "r²SCAN can give a metal moments that are too large, or that the real one lacks, and can choose the wrong order."], "values": {"plasma_frequency_eV": 3.21, "rms_fermi_velocity_1e5_m_per_s": 4.37, "resistivity_times_mean_free_path_1e-16_ohm_m2": 22.2, "lowest_plasma_frequency_eV": 1.82, "highest_plasma_frequency_eV": 3.72, "resistivity_times_mean_free_path_along_best_axis_1e-16_ohm_m2": 16.4, "resistivity_times_mean_free_path_along_worst_axis_1e-16_ohm_m2": 76.7}, "structure": {"cell": {"a": 3.222, "c": 9.752}, "sites": [["Hf", "1a", 0, 0, 0], ["Hf", "2g", 0, 0, 0.331], ["Mn", "1d", 0.5, 0.5, 0.5], ["Ru", "2h", 0.5, 0.5, 0.1651]], "relaxed_in": "r²SCAN", "starting_structure": "a calculated one from the Alexandria database"}, "ground_state": {"method": "r²SCAN", "program": "dft", "energy_above_hull_meV_per_atom": 49, "magnetic_order": "antiferromagnetic"}, "notes_on_the_results": {"notes": ["The plasma frequency is 3.72 eV in the ab plane and 1.82 along c, with a root mean square of 3.21. On their own k-mesh, these sums have 0.35 states per eV and atom at the Fermi level.", "The resistivity times λ is 16.4 × 10⁻¹⁶ Ω m² in the ab plane and 76.7 along c, with a harmonic mean of 22.2."]}, "run_times": {"this_property": ["r²SCAN single point with band energies, 13 runs (12 atoms, 484 k-points, spin-polarised): from 37 s (bands at 56 k-points) to 1.7 min (bands at 320 k-points) on 16 vCPUs (AMD EPYC), summing to 15 min.", "BoltzTraP2, band interpolation and Boltzmann transport, 5 runs (12 atoms, 18 bands): from 4 s (56 irreducible k-points) to 25 s (1,740 irreducible k-points) on 4 vCPUs (AMD EPYC), summing to 49 s.", "Together these used 3.9 vCPU-hours."]}}